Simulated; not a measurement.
{"formula": "Sc2HfTiP4", "space_group": "P2/m", "property": "optical response and colour of a metal", "method": {"name": "r²SCAN", "program": "dft", "known_error": "In our tests on 21 metals, its reflectance near 633 nm missed the measured one by 4 percentage points in the median, but by 19 to 28 in copper, TiN and AuAl₂, and in an earlier test by 38 in VN."}, "notes": ["The spectrum is that of independent particles, without local fields or spin–orbit coupling. The free electrons' damping isn't calculated, but taken as 0.1 eV. The transitions between bands are smeared by 0.1 eV, and their lifetimes, which would smooth peaks and dips, are left out.", "A reflectance is a flat surface's at normal incidence, and the colour is that of its mirror reflection in daylight. They and ε are means over polarisations. The film is free-standing and has that mean ε, and the sunlight is AM1.5G. The sphere is far smaller than the wavelength, and a value for a range is a mean over photon energy. The dip is the lowest clear local minimum from 390 to 750 nm, and its place is only rough.", "The lowest plasmon is taken as the first energy at which ε₁ rises through zero with an ε₂ under 2, or under 5 if that zero is sharp. The strongest peak of energy loss can lie far higher. Over 8 eV ε₁ often grazes zero, so the plasmon can be many eV wide, and another zero could have counted. Its energy hasn't been tested against measurement."], "values": {"unscreened_plasma_energy_of_free_electrons_eV": 4.6, "least_unscreened_plasma_energy_over_polarisations_eV": 4.38, "polarisation_of_plasmon_and_onset": "none, as they are those of the mean ε", "lowest_plasmon_eV": 18.71, "interband_onset_eV": null, "reflectance_percent": {"450 nm": 38, "550 nm": 38, "633 nm": 38, "650 nm": 38}, "permittivity_at_633_nm": {"ε1": 4.8, "ε2": 11}, "dip_in_reflectance": {"wavelength_nm": 600, "reflectance_percent": 37}, "interband_ε2": {"0.5 eV": 19, "0.75 eV": 14, "1 eV": 12, "1.25 eV": 11, "1.5 eV": 10, "2 eV": 10, "3 eV": 11, "5 eV": 9.7}, "colour_CIELAB": {"L*": 68, "a*": -1, "b*": -1, "C*": 1}, "sunlight_absorbed_by_an_opaque_piece_percent": 53, "daylight_through_a_10_nm_film_percent": 37, "width_of_hyperbolic_range_eV": 0.0, "absorption_of_a_small_sphere_in_water_um2_per_um3": {"400 to 700 nm": 14, "700 to 1350 nm": 10}, "mean_interband_ε2_from_800_to_2500_nm": 13}, "structure": {"cell": {"a": 6.357, "b": 3.674, "c": 6.407, "beta": 109.36}, "sites": [["Sc", "1a", 0, 0, 0], ["Sc", "1e", 0.5, 0.5, 0], ["Hf", "1f", 0, 0.5, 0.5], ["Ti", "1g", 0.5, 0, 0.5], ["P", "2m", 0.2536, 0, 0.7441], ["P", "2n", 0.2589, 0.5, 0.2602]], "relaxed_in": "r²SCAN", "starting_structure": "a calculated one from the Alexandria database"}, "ground_state": {"method": "r²SCAN", "program": "dft", "energy_above_hull_meV_per_atom": 44, "magnetic_order": "none"}, "notes_on_the_results": {"notes": ["The free electrons' plasma energy is 4.60 eV (4.8 at 6° from a, 4.6 along b and 4.4 nearly perpendicular to the ab plane). The mean ε₁ first rises through zero at 1.38 eV, but with an ε₂ of 11 that is too damped to count as a plasmon. The lowest zero that is sharp, or has little loss, is the plasmon at 18.71 eV.", "The mean ε₂ of the transitions between bands is already over 1 at 0.3 eV, the lowest energy that is looked at, so no onset is given. A clear window, in which it stays under 1 just above the plasmon, is looked for only where the plasmon lies under 5 eV.", "The absorption of a small sphere of it in water has no strong, clear peak between 0.5 and 5 eV, but rises to 48 μm² per μm³ by 5 eV. The sphere's plasmon needs ε₁ near −3.5 and a small ε₂.", "From 5.27 eV to 5.48 eV, ε₁ is negative for one polarisation and positive for another, and that is the widest of several such stretches. But to count as hyperbolic it has to be larger in size than ε₂ in both, and no such range is 0.05 eV wide. Within that stretch it comes nearest at 5.40 eV, where ε is −0.48 + 9.6i at 49° from a and 0.48 + 9.6i at 30° from c."]}, "run_times": {"this_property": ["r²SCAN single point with independent-particle optics (8 atoms, 420 k-points, 210-point k-mesh for the optics, 105 bands, k·p interpolation between the k-points): 1.8 min on 4 vCPUs (AMD EPYC)."]}}